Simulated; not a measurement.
{"formula": "Li2WO4", "space_group": "C2/c", "property": "relaxed structure and formation energy", "method": {"name": "r²SCAN", "program": "dft", "known_error": "On oxides and halides in our tests, it missed measured formation enthalpies by 0.07 eV per atom and volumes by 1% on average. Its competing phases and elements may have used one too. Put on one zero, their energies agreed within 0.13 meV per atom in nine of ten, but about one magnetic run in fifty ended in another state."}, "notes": ["A learned potential took the relaxation's first steps, and DFT finished it. No distortion of lower symmetry was looked for, except any that an order of spins or orbitals brings, so the crystal may be unstable against one.", "The values with spin–orbit coupling rest on a further run, with no atom moved. All the others leave it out.", "The hull is built from a list of measured and predicted phases of these elements, in the same method. Most of those were relaxed by a learned potential and then loosely by DFT, which in a few left the potential's cell as it was.", "In our tests the cohesive energies of 22 transition metals missed by 0.4 eV per atom on average, and a compound carries its elements' errors in proportion.", "A label such as O1 counts that element's sites, in the structure's order.", "The formation energy is relative to bcc Li, bcc W and O₂ molecules.", "A real form can lie above another if it is made at high pressure or temperature. DFT can also misrank two forms, as r²SCAN puts rutile above anatase, and hcp Co above bcc.", "In a wide-gap oxide of Ti, V, Nb, Ta, Mo or W, the gap in r²SCAN is typically 0 to 15% below the measured edge of absorption, by our tests."], "values": {"formation_energy_eV_per_atom": -2.415, "energy_above_hull_meV_per_atom": 7, "cohesive_energy_eV_per_atom": 5.63, "band_gap_eV": 4.17, "gap_is_direct": false, "least_direct_gap_eV": 4.27, "density_g_per_cm3": 6.04, "volume_Å3_per_atom": 10.27, "magnetic_order": "none", "formation_energy_with_spin_orbit_eV_per_atom": -2.407, "band_gap_with_spin_orbit_eV": 4.14, "least_direct_gap_with_spin_orbit_eV": 4.24, "dimensions_of_bonding": 3, "is_polar": false, "nearest_neighbours_Å": {"W–O": 1.79, "Li–O": 1.96}, "neighbours": {"Li": "6 O (4 at 1.96 to 2.18 and 2 at 2.52 to 2.55 Å) [LiO₆ octahedron, uneven bonds, angles 66 to 110°]", "W": "6 O (2 at 1.79, 2 at 1.90 and 2 at 2.15 Å) [WO₆ octahedron, uneven bonds, angles 75 to 104°]", "O1": "2 W at 1.90 and 2.15 Å and 3 Li (1 at 1.97, 1 at 2.52 and 1 at 2.55 Å)", "O2": "1 W at 1.79 Å and 3 Li (1 at 1.96, 1 at 1.97 and 1 at 2.18 Å)"}, "shortest_distances_of_other_pairs_Å": {"Li–Li": 2.86, "Li–W": 2.95, "W–W": 3.23}, "lowest_mixture_of_other_formulas": [{"formula": "Li2W2O7", "space_group": "P-1", "share_of_atoms": 0.524, "formation_energy_eV_per_atom": -2.385, "structure_is_from": "the Materials Project"}, {"formula": "Li4WO5", "space_group": "P-1", "share_of_atoms": 0.476, "formation_energy_eV_per_atom": -2.394, "structure_is_by_analogy": true}], "energy_above_that_mixture_meV_per_atom": -26}, "measured": ["Measured at an unlisted temperature: a = 9.753 Å, b = 5.954 Å, c = 4.994 Å and β = 90.58° (Horiuchi et al., Journal of Solid State Chemistry 33, 115, 1980; COD 1527546). The relaxed volume is 0.8% smaller. In the measured cell, the relaxed fractional coordinates put every atom within 0.04 Å of its measured place.", "Measured on Li2WO4 (R-3): formation enthalpy -1603 kJ/mol, or -2.373 eV/atom.", "Measured on Li2WO4 (R-3): formation enthalpy -1603 kJ/mol.", "Measured on Li2WO4 (hexagonal, R-3): formation enthalpy -1603.7 kJ/mol (298 K).", "Measured on Li2WO4 (R-3): optical gap 4.1 eV (direct allowed Tauc fit, UV-Vis Kubelka-Munk Tauc plot).", "Measured on Li2WO4 (R-3): optical gap 3.5 eV (indirect-transition Tauc fit, Kubelka-Munk Tauc plot).", "Measured: volume 10.36 Å³/atom (diffraction)."], "structure": {"cell": {"a": 9.755, "b": 5.917, "c": 4.986, "beta": 91.23}, "sites": [["Li", "8f", 0.1982, 0.1492, 0.2572], ["W", "4e", 0, 0.6732, 0.25], ["O", "8f", 0.1073, 0.3994, 0.0616], ["O", "8f", 0.1273, 0.1417, 0.6212]], "relaxed_in": "r²SCAN", "before_relaxation": {"source": "a measured one from the Crystallography Open Database", "space_group": "C2/c", "cell": {"a": 9.753, "b": 5.954, "c": 4.994, "beta": 90.58}, "sites": [["Li", "8f", 0.201, 0.147, 0.254], ["W", "4e", 0, 0.6716, 0.25], ["O", "8f", 0.1073, 0.3998, 0.0585], ["O", "8f", 0.1263, 0.142, 0.6221]]}}, "notes_on_the_results": {"notes": ["Through its 6 O, Li shares a face with 1 W, edges with 6 Li, and corners with 6 W. Through its 6 O, W shares faces with 2 Li, edges with 2 W, and corners with 12 Li.", "The crystal lies 7 meV per atom above another structure of this formula, a measured one (COD 2310515) in space group R-3. That structure has a formation energy of −2.422 eV per atom and 13.5 Å³ per atom, and is listed with 42 atoms in its primitive cell. On its own mesh of k-points, that structure's gap is 5.7 eV in r²SCAN.", "The relaxed crystal is itself among the listed phases, one from the Materials Project, and the Materials Project or the COD lists a sample in its space group.", "No moments survive from a start with parallel spins.", "The band gap is indirect, from a point near k = (0.06, 0, −0.24) to a point near k = (0.28, 0.49, 0.14). The least direct gap lies at a point near k = (0.08, 0.27, −0.06). Here k is in the reciprocal axes of the conventional cell."]}, "run_times": {"relaxation_and_ground_state": ["r²SCAN single point, 3 runs (14 atoms): from 3 s (48 k-points) to 11 s (72 k-points, spin-polarised) on 4 vCPUs, summing to 21 s.", "r²SCAN relaxation (14 atoms, 72 k-points, 7 steps): 12 s on 4 vCPUs (Intel Xeon 6975P-C).", "r²SCAN single point with band energies, 3 runs (14 atoms, 72 k-points): from 6 s (bands at 45 k-points) to 22 s (bands at 123 k-points) on 4 vCPUs, summing to 38 s.", "r²SCAN+SOC single point with band energies (14 atoms, 48 k-points, bands at 15 k-points): 16 s on 4 vCPUs (Intel Xeon 6975P-C).", "Together these used 5.8 vCPU-minutes."]}}